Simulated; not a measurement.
{"formula": "BaAuGa", "space_group": "P2_13", "property": "surface energy and work function", "of": {"face": "(1 1 0)", "termination": "Ba, with BaAuGa at 1.12 Å beneath it as cut"}, "method": {"name": "r²SCAN on a slab", "program": "dft", "known_error": "In our r²SCAN tests, work functions were 0.2 eV too low on average and up to 0.7 (37 faces of 16 crystals), and five elements' mean surface energies within 21% of measurement; compounds' are untested."}, "notes": ["The surface stress is rough: in our test on one face of a metal, it went from 0.8 to 1.9 N/m with the mesh and the thickness.", "The slab is bare and stoichiometric. A learned potential (PET-OMat) chose its cut and starting positions, from which r²SCAN relaxed it. A reconstruction may have been missed, and no other thickness was tried.", "The values leave out spin–orbit coupling."], "structure": {"cell": {"a": 6.969}, "sites": [["Ba", "4a", 0.1133, 0.1133, 0.1133], ["Au", "4a", 0.8359, 0.8359, 0.8359], ["Ga", "4a", 0.4119, 0.4119, 0.4119]], "relaxed_in": "r²SCAN", "starting_structure": "a calculated one from the Materials Cloud three-dimensional crystals database, as copied in the data set Massive Atomic Diversity", "slab": {"atoms": 36, "thickness_A": 14.8, "surface_cell": {"a": 6.97, "b": 9.86, "gamma": 90.0}}}, "values": {"surface_energy_J_per_m2": 0.73, "work_function_eV": 2.33, "tensile_surface_stress_averaged_over_directions_N_per_m": 0.4, "outer_atoms_move_out_from_slab_middle_A": {"Ba": -0.25}}, "ground_state": {"method": "r²SCAN", "program": "dft", "energy_above_hull_meV_per_atom": 0, "magnetic_order": "none"}, "notes_on_the_results": {"notes": ["The cut breaks 11.6 Ba–Ba (4.27 Å), 11.6 Ba–Ga (3.60 to 3.61 Å), 5.8 Ba–Au (3.51 Å) and 2.9 Au–Ga (2.52 Å) bonds per nm², for the two new faces together."]}, "run_times": {"this_property": ["The learned potential PET-OMat, first guess at the structure, which DFT may not use (12 atoms): 9 s on 4 vCPUs (AMD EPYC).", "The learned potential PET-OMat, screening and relaxations of candidate slabs, 3 runs (at most 112 atoms): from 47 s (1 face) to 3.3 min (9 faces) on 16 vCPUs, summing to 5.8 min.", "r²SCAN relaxation in a fixed cell, 4 runs (cell with vacuum): from 66 s (24 atoms, 36 k-points, 5 steps) to 2.4 min (48 atoms, 18 k-points, 6 steps) on 16 vCPUs (AMD EPYC), summing to 6.5 min.", "r²SCAN single point, 7 runs: from 48 s (12 atoms, 672 k-points) to 1.9 min (48 atoms, 32 k-points, cell with vacuum) on 16 vCPUs (AMD EPYC), summing to 7.9 min.", "Together these used 5.4 vCPU-hours.", "These runs were for 4 cuts of its faces together."]}}